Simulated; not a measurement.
{"formula": "Fr4RbBr5", "space_group": "Immm", "property": "refractive index and optical absorption", "method": {"name": "r²SCAN+rVV10 by independent particles, moved to HSE06's gap, without excitons, local fields, phonons or spin–orbit coupling", "program": "dft", "known_error": "In our tests on 54 crystals with direct gaps over 1.2 eV, it missed the refractive index measured below the gap by 3% on average, while Abbe numbers were about a quarter too high, and absorption near the edge was often only half the measured."}, "notes": ["The onsets rest on HSE06's gap, which is too narrow in such halides, and leave out excitons, which lower a real edge and so take back part of that error. In our tests on five, that gap lay from 1.5 eV under the measured edge of absorption to 0.3 above it.", "The remaining notes are on the crystal's structure and ground state.", "Nearly all the compounds of Fr from which the hull is built are copies of like elements' compounds, so a missing competing phase is likelier than usual.", "The gap of a halide in r²SCAN+rVV10 is typically 25 to 35% too narrow, by our tests.", "With spin–orbit coupling a gap in r²SCAN+rVV10 is usually too narrow, so it needn't be nearer the real one than the gap without."], "caution": "Some of these results are doubtful; see the notes after them.", "values": {"refractive_index_at_long_wavelengths": 1.65, "electronic_permittivity": 2.71, "refractive_index_at_589_nm": 1.67, "birefringence_at_long_wavelengths": 0.002, "birefringence_at_589_nm": 0.002, "abbe_number": 37, "onset_of_direct_absorption_at_1_per_μm_eV": 5.14, "onset_above_band_gap_eV": 0.08, "onset_of_direct_absorption_at_10_per_μm_eV": 6.0, "direct_absorption_at_589_nm_per_μm": 0, "efficiency_of_an_ideal_solar_cell_0.5_μm_thick_by_direct_absorption_percent": 0.0}, "structure": {"cell": {"a": 5.102, "b": 7.28, "c": 25.835}, "sites": [["Fr", "4i", 0, 0, 0.1945], ["Fr", "4i", 0, 0, 0.3998], ["Rb", "2a", 0, 0, 0], ["Br", "2d", 0.5, 0, 0.5], ["Br", "4j", 0.5, 0, 0.0903], ["Br", "4j", 0.5, 0, 0.2965]], "relaxed_in": "r²SCAN+rVV10", "starting_structure": "a guess, made by putting other elements into another crystal's structure, with its cell estimated from like compounds, by learned potentials and a fit to DFT's volumes"}, "ground_state": {"method": "r²SCAN+rVV10", "program": "dft", "energy_above_hull_meV_per_atom": 51, "magnetic_order": "none"}, "notes_on_the_results": {"notes": ["Every transition is moved up by 0.68 eV, which makes the least direct gap 5.06 eV, as in HSE06. That is also its band gap.", "The transition across r²SCAN+rVV10's least direct gap, at Γ, is weak: its Kane energy 2|p|²/m is 0.06 eV, as a mean over polarisations (0.00 along a, 0.17 along b and 0.00 along c). That is summed over the 2 transitions within about 0.03 eV of the lowest. The first transition at that point whose mean Kane energy is 1 eV or more lies 0.06 eV higher.", "The polarisations' onsets lie close together: their spread, from where one reaches 1 per μm to where all do, is 0.03 eV.", "Up to 12 eV, the mean ε₂, smoothed by 0.1 eV, has peaks of 3.0 at 8.0 eV and 4.0 at 9.7 eV.", "Spin–orbit coupling, which is left out, narrows the least direct gap by 0.18 eV, and may move the onsets by as much."]}, "run_times": {"this_property": ["HSE06 single point with band energies (10 atoms, 15 k-points, bands at 6 k-points): 23 s on 16 vCPUs (Intel Xeon).", "r²SCAN+rVV10 single point with independent-particle optics, 2 runs (10 atoms, 40 k-points): 64 s (1 k-point for the optics, 35 empty bands) and 8.0 min (78 empty bands, k·p interpolation between the k-points) on 4 vCPUs (Intel Xeon).", "Together these used 42 vCPU-minutes."]}}